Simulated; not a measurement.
{"formula": "MnFePd4", "space_group": "Cmmm", "property": "magnetic ground state among collinear orders", "method": {"name": "r²SCAN", "program": "dft", "known_error": "On metals of V to Ni other than oxides and halides in our tests, it told rightly whether a magnet has a net moment or is an antiferromagnet in 82 of 96, made strong magnets' net moments 14% too large on average, and gave moments to 13 of 22 that have no magnetic order. Its competing phases and elements may have used any of our builds. Put on one zero, their energies agreed within 0.13 meV per atom in nine of ten, but about one magnetic run in fifty ended in another state."}, "notes": ["The moments are spins alone, and a site's is that within a sphere whose radius is about 0.4 of its atom's shortest bond.", "A label such as Pd1 counts that element's sites, in the structure's order.", "r²SCAN puts the magnetic metals Cr, Fe and Co too low in energy beside many of their compounds, so one that has been made can seem unstable, most of all where that element is among its competing phases.", "Plain r²SCAN's moments in the antiferromagnetic metals that we tested were about right where the measured ones are large, but 1 to 2 μB too high where those are about 2 μB or less. Plain r²SCAN also gives moments, small or large, to many metals that have no magnetic order."], "caution": "Some of these results are doubtful; see the notes after them.", "values": {"magnetic_order": "antiferromagnetic", "kind_of_order_is_decided_in_this_method": false, "net_moment_μB_per_formula_unit": 0.0, "site_moments_μB": {"Mn": [4.03, -4.03], "Fe": [3.47, -3.47], "Pd1": [0.05, -0.05], "Pd2": [0.08, -0.08]}, "list_of_orders": [{"order": "the ground state's order (spins opposed in all of the Fe–Mn pairs at 2.87 Å, none of the Mn–Mn pairs at 4.05 Å and none of the Fe–Mn pairs at 5.71 Å)", "energy_meV_per_magnetic_atom": -24}, {"order": "spins opposed in all of the Fe–Mn pairs at 2.87 Å, none of the Mn–Mn pairs at 4.05 Å and half of the Fe–Mn pairs at 5.71 Å", "energy_meV_per_magnetic_atom": -22}, {"order": "Fe opposed to Mn (spins opposed in all of the Fe–Mn pairs at 2.87 Å, none of the Mn–Mn pairs at 4.05 Å and all of the Fe–Mn pairs at 5.71 Å)", "energy_meV_per_magnetic_atom": -18.7}, {"order": "parallel spins", "energy_meV_per_magnetic_atom": 0}]}, "structure": {"cell": {"a": 4.01, "b": 10.857, "c": 3.998}, "sites": [["Mn", "2a", 0, 0, 0], ["Fe", "2c", 0.5, 0, 0.5], ["Pd", "4i", 0, 0.343, 0], ["Pd", "4j", 0, 0.1575, 0.5]], "relaxed_in": "r²SCAN", "starting_structure": "a calculated one from the Alexandria database"}, "ground_state": {"method": "r²SCAN", "program": "dft", "energy_above_hull_meV_per_atom": 39}, "notes_on_the_results": {"notes": ["By their coarse meshes of k-points, the list's energies can be several meV off.", "The crystal's relaxation moved far from the starting structure.", "The magnetic order is undecided, since the lowest states are too close to rank with confidence. One of them has a net moment of 0.5 μB per formula unit, and the values are for another. Spins are opposed in all of the Fe–Mn pairs at 2.83 Å and in none of the Fe–Fe pairs at 4.00 Å. The spins form alternating (100) layers, 2.0 Å apart.", "This is the lowest state found from 11 collinear starts. The list's distances and energies, per Mn or Fe atom, are from rougher runs with fewer k-points, on the structure relaxed from parallel spins. With the two compared states relaxed and with the full k-points, this state lies 28 meV per Mn or Fe atom below parallel spins. The list leaves out further states, from −2.1 up."]}}